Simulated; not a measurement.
{"formula": "Sr4Bi2O", "space_group": "I4/mmm", "property": "relaxed structure and formation energy", "method": {"name": "r²SCAN+rVV10", "program": "dft", "known_error": "On compounds with a large volume per atom in our tests, it missed measured formation enthalpies by 0.06 eV per atom and volumes by 1.7% on average."}, "notes": ["A learned potential took the relaxation's first steps, and DFT finished it. No distortion of lower symmetry was looked for, except any that an order of spins or orbitals brings, so the crystal may be unstable against one.", "The values with spin–orbit coupling rest on a further run, with no atom moved. All the others leave it out. In our tests on four compounds of Pb, formation energies lay 0.12 eV per atom below measured enthalpies on average without the coupling, and 0.03 below with it.", "The hull is built from a list of measured and predicted phases of these elements, in the same method. Most of those were relaxed by a learned potential and then loosely by DFT, which in a few left the potential's cell as it was.", "Without spin–orbit coupling, which lowers free atoms of Tl, Pb, Bi and Po, the cohesive energy is too high.", "A label such as Sr1 counts that element's sites, in the structure's order.", "The formation energy is relative to fcc Sr (ferromagnetic in r²SCAN+rVV10, unlike the real metal; the moments lower it by about 8 meV per atom), rhombohedral Bi and O₂ molecules.", "The relaxed crystal is itself among the listed phases, one from the Materials Project.", "Without spin–orbit coupling, the gap in r²SCAN+rVV10 of a compound of Pb, Bi or Po can be far wider than the real one, as it is in PbTe and Bi₂Te₃.", "With spin–orbit coupling a gap in r²SCAN+rVV10 is usually too narrow, so it needn't be nearer the real one than the gap without."], "structure": {"cell": {"a": 5, "c": 17.447}, "sites": [["Sr", "4c", 0, 0.5, 0], ["Sr", "4e", 0, 0, 0.1669], ["Bi", "4e", 0, 0, 0.361], ["O", "2a", 0, 0, 0]], "relaxed_in": "r²SCAN+rVV10", "before_relaxation": {"source": "a calculated one from the Open Quantum Materials Database", "space_group": "I4/mmm", "cell": {"a": 5.037, "c": 17.614}, "sites": [["Sr", "4c", 0, 0.5, 0], ["Sr", "4e", 0, 0, 0.167], ["Bi", "4e", 0, 0, 0.3608], ["O", "2a", 0, 0, 0]]}}, "values": {"formation_energy_eV_per_atom": -1.739, "energy_above_hull_meV_per_atom": 0, "cohesive_energy_eV_per_atom": 3.98, "band_gap_eV": 1.22, "gap_is_direct": false, "least_direct_gap_eV": 1.38, "density_g_per_cm3": 5.97, "volume_Å3_per_atom": 31.16, "magnetic_order": "none", "formation_energy_with_spin_orbit_eV_per_atom": -1.718, "band_gap_with_spin_orbit_eV": 0.71, "least_direct_gap_with_spin_orbit_eV": 0.87, "dimensions_of_bonding": 3, "is_polar": false, "nearest_neighbours_Å": {"Sr–O": 2.5, "Sr–Bi": 3.39}, "neighbours": {"Sr1": "2 O at 2.50 Å (180° apart) and 4 Bi at 3.48 Å", "Sr2": "1 O at 2.91 Å and 5 Bi (1 at 3.39 and 4 at 3.57 Å)", "Bi": "9 Sr (1 at 3.39, 4 at 3.48 and 4 at 3.57 Å)", "O": "6 Sr (4 at 2.50 and 2 at 2.91 Å) [OSr₆ octahedron, uneven bonds]"}, "shortest_distances_of_other_pairs_Å": {"Sr–Sr": 3.54}, "lowest_mixture_of_other_formulas": [{"formula": "Sr5Bi3O", "space_group": "I4/mcm", "share_of_atoms": 0.429, "formation_energy_eV_per_atom": -1.564, "structure_is_from": "Alexandria"}, {"formula": "Sr5Bi3", "space_group": "P6_3/mcm", "share_of_atoms": 0.381, "formation_energy_eV_per_atom": -1.096, "structure_is_from": "the Materials Project"}, {"formula": "SrO", "space_group": "Fm-3m", "share_of_atoms": 0.191, "formation_energy_eV_per_atom": -3.043, "structure_is_from": "the Materials Project"}], "energy_above_that_mixture_meV_per_atom": -72}, "notes_on_the_results": {"notes": ["Another structure of this formula, one from the Materials Project in space group I4mm, is level with the crystal, and has nearly the same volume.", "No moments survive from a start with parallel spins.", "The band gap is indirect, from Γ to the zone-boundary point k = (0, 0, 1). The least direct gap lies at the zone-boundary point k = (0, 0, 1). Here k is in the reciprocal axes of the conventional cell."]}, "run_times": {"relaxation_and_ground_state": ["The learned potential PET-MAD, first guess at the structure, which DFT may not use (7 atoms): 16 s on 4 vCPUs (AMD EPYC).", "r²SCAN+rVV10 single point, 3 runs (7 atoms): from 8 s (32 k-points) to 24 s (75 k-points, spin-polarised) on 4 vCPUs (AMD EPYC), summing to 43 s.", "r²SCAN+rVV10 relaxation (7 atoms, 75 k-points, 5 steps): 22 s on 4 vCPUs (AMD EPYC).", "r²SCAN+rVV10 single point with band energies, 6 runs (7 atoms, 75 k-points): from 9 s (bands at 50 k-points) to 13 s (bands at 6 k-points) on 4 vCPUs (AMD EPYC), summing to 63 s.", "r²SCAN+rVV10+SOC single point with band energies (7 atoms, 32 k-points, bands at 9 k-points): 40 s on 4 vCPUs (AMD EPYC).", "r²SCAN+rVV10+SOC single point with band energies (7 atoms, 32 k-points, with a search for the band edges): 40 s on 16 vCPUs (AMD EPYC).", "Together these used 23 vCPU-minutes."]}}